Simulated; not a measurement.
{"formula": "HfTaO3N", "space_group": "P2_1", "property": "band gap", "method": {"name": "HSE06, without phonons or spin–orbit coupling, but for the values that name the coupling", "program": "dft"}, "notes": ["HSE06's band edges were sought on its k-mesh, at points where the ground state's bands lie at or near their edges, and where its own levels pointed to a narrower gap. So a place that symmetry doesn't fix is usually taken from those bands, and is only rough.", "The change that spin–orbit coupling makes to the gap is from HSE06 made self-consistent with it.", "Coordinates of k are in the reciprocal axes of the conventional cell."], "structure": {"cell": {"a": 5.043, "b": 5.09, "c": 5.278, "beta": 99.14}, "sites": [["Hf", "2a", 0.2181, 0, 0.0359], ["Ta", "2a", 0.2123, 0.5919, 0.5368], ["O", "2a", 0.0537, 0.292, 0.7713], ["O", "2a", 0.4258, 0.6969, 0.8948], ["O", "2a", 0.4415, 0.844, 0.3979], ["N", "2a", 0.0519, 0.3045, 0.2906]], "relaxed_in": "r²SCAN", "starting_structure": "a calculated one from the Materials Project"}, "values": {"band_gap_eV": 4.19, "gap_type": "indirect", "valence_top_at": "near k = (0.31, 0, 0.15)", "conduction_bottom_at": "zone-boundary point k = (0.5, 0, 0)", "least_direct_gap_eV": 4.25, "least_direct_gap_at": "zone-boundary point k = (0.5, 0, 0)", "band_gap_with_spin_orbit_eV": 4.16, "least_direct_gap_with_spin_orbit_eV": 4.24}, "measured": ["Measured on Ta0.5Hf0.5N0.5O1.5 (alloy, P21/c): band gap 2.27 eV (diffuse reflectance).", "Measured on Ta0.5Hf0.5N0.5O1.5 (alloy, P21/c): smallest direct gap 2.66 eV (diffuse reflectance)."], "ground_state": {"method": "r²SCAN", "program": "dft", "energy_above_hull_meV_per_atom": 52, "band_gap_eV": 3.33, "band_gap_with_spin_orbit_eV": 3.3, "magnetic_order": "none"}, "notes_on_the_results": {"notes": ["At their nearest, the two edges' k-points lie 0.27 Å⁻¹ apart."], "on_the_method": {"known_error": "In our tests on 35 oxides of early transition metals to which it gave over 4 eV, HSE06's gap was always wider than the measured one, mostly an edge of absorption, by 1.0 eV on average."}}, "run_times": {"this_property": ["HSE06 single point with band energies, 2 runs (12 atoms): 14 s (40 k-points, bands at 6 k-points) and 17 s (36 k-points, bands at 2 k-points) on 16 vCPUs (AMD EPYC).", "HSE06+SOC single point with band energies (12 atoms, 36 k-points, bands at 2 k-points): 99 s on 16 vCPUs (AMD EPYC).", "Together these used 35 vCPU-minutes."]}}